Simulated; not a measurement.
{"formula": "Rb2XeF8", "space_group": "Imm2", "property": "spin–orbit splittings at the band edges", "method": {"name": "r²SCAN with spin–orbit coupling", "program": "dft", "known_error": "In our tests on 11 semiconductors with no atom heavier than tellurium, r²SCAN's split-off energies were typically 5% under the measured ones (in Carrier and Wei, arXiv:cond-mat/0403409), while its gaps are usually too narrow, and its spin splittings have had only one test against measurement (Sakano et al., arXiv:1205.3005)."}, "notes": ["The bands, and so the gap, were made self-consistent with spin–orbit coupling, with no atom moved.", "Coordinates of k are in the reciprocal axes of the conventional cell.", "The remaining notes are on the crystal's structure and ground state.", "The gap of a halide in r²SCAN is typically 25 to 35% too narrow, by our tests.", "With spin–orbit coupling a gap in r²SCAN is usually too narrow, so it needn't be nearer the real one than the gap without."], "values": {"r²SCAN_gap_without_the_coupling_eV": 3.57, "r²SCAN_gap_with_the_coupling_eV": 3.32, "valence_top_at": "near k = (0.5, 0.38, 0.5)", "conduction_bottom_at": "near k = (0, 0.87, 0)", "valence_spin_splitting_meV": 2, "valence_spin_splitting_coefficient_α_eV_Å": "under 0.05", "conduction_spin_splitting_meV": 20, "conduction_spin_splitting_coefficient_α_eV_Å": 0.16}, "structure": {"cell": {"a": 6.086, "b": 12.268, "c": 5.153}, "sites": [["Rb", "4d", 0, 0.3201, 0], ["Xe", "2a", 0, 0, 0.1249], ["F", "4c", 0.2725, 0, 0.3462], ["F", "4d", 0, 0.1434, 0.3381], ["F", "8e", 0.2036, 0.1013, 0.9203]], "relaxed_in": "r²SCAN", "starting_structure": "a guess, made by putting other elements into another crystal's structure, and relaxing or resizing it with learned potentials"}, "ground_state": {"method": "r²SCAN", "program": "dft", "energy_above_hull_meV_per_atom": 0, "magnetic_order": "none"}, "notes_on_the_results": {"notes": ["Without the coupling, the conduction edge at the zone-boundary point k = (0, 1, 0) has three levels within 1.58 eV. With it, the second pair of levels there lies 1.22 eV higher than the first, and the third 2.01 eV higher. The closest fit to one threefold level has a split-off energy of 1.08 eV. That doesn't count as a value, since levels so far apart may be unrelated, and fit by chance.", "Without the coupling, the valence edge isn't a threefold level that lies clear of the other bands, so it gets no split-off energy.", "Spins at the valence edge: the band's two branches lie 1.9 meV apart. The edge lies 0.192 Å⁻¹ from the zone-boundary point k = (0.5, 0, 0.5), where time reversal makes them meet, and under 1 meV higher than the band there. Near that point they have no splitting that is linear in k, or one with a coefficient under 0.05 eV Å. The fit gives about 0.006, which is too small to be resolved here.", "Spins at the conduction edge: the band's two branches lie 20 meV apart. The edge lies 0.064 Å⁻¹ from the zone-boundary point k = (0, 1, 0), where time reversal makes them meet, and 5.4 meV lower than the band there. Near that point they part by 2αk, with a linear coefficient α of 0.16 eV Å across [0 0 1] and next to nothing along it. The spins circle round the point at right angles to k, in Rashba's pattern. Their component along any one axis makes up at most 64% of their squared length, with each direction of k weighted by its splitting squared. But the spin–orbit field that splits the branches keeps less to one axis than the spins do, since they follow it more fully along some axes than along others. The field's share, which is the largest α² over the sum of α² along α's three principal axes, is 57%, and counts as the overall share. Rashba's pattern makes up 98% of the spins' squared length, with the same weights."]}, "run_times": {"this_property": ["r²SCAN+SOC single point with band energies (11 atoms, 48 k-points, with a search for the band edges over many further k-points): 14 s on 16 vCPUs (AMD EPYC)."]}}